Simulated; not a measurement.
{"formula": "UV2Al20", "space_group": "Fd-3m", "property": "surface energy and work function", "of": {"face": "(1 1 0)", "terminations": ["2 Al, with VAl at 0.16 Å beneath it as cut", "5 Al, with UVAl5 at 1.37 Å beneath it as cut"]}, "method": {"name": "r²SCAN on a slab", "program": "dft", "known_error": "In our r²SCAN tests on four faces of Fe and Ni, work functions were 0.25 to 1.0 eV too low, and Fe's mean surface energy matched measurement; other magnets' are untested."}, "notes": ["The slab was started in the crystal's magnetic order, and no other was tried at the face.", "Its f electrons can settle in other orbitals than the crystal's, which isn't checked directly. In our tests that moved a metal's surface energy by about 0.1 J/m², and made an oxide's far too high.", "The surface stress is rough: in our test on one face of a metal, it went from 0.8 to 1.9 N/m with the mesh and the thickness.", "The moments are sizes, for each element's outermost atoms, however deep those lie. Each is within a sphere whose radius is about 0.4 of its atom's shortest bond, so a change in that bond at the face changes the value by that alone.", "The slab's two sides differ, so its energy and stress are their means, and any pair of numbers is in the order of the terminations.", "The slab is bare and stoichiometric. A learned potential (PET-OMat) chose its cut and starting positions, from which r²SCAN relaxed it, with its middle held. A reconstruction may have been missed, and no other thickness was tried.", "The values leave out spin–orbit coupling.", "The remaining notes are on the crystal's structure and ground state.", "A partly filled 5f shell has several states in r²SCAN, and a calculation can end in one that is up to 0.1 eV per atom above the lowest, with another gap and another ranking of the magnetic orders. In our tests, r²SCAN's volumes for metals with moments on uranium ran from 4% too small to 7% too large.", "DFT can miss strong correlation in the 5f bands of uranium, so the real states at the Fermi level may be quite different.", "r²SCAN can give a metal moments that are too large, or that the real one lacks, and can choose the wrong order."], "caution": "Some of these results are doubtful; see the notes after them.", "values": {"mean_surface_energy_J_per_m2": 1.4, "work_function_eV": [4.1, 4.39], "mean_tensile_surface_stress_averaged_over_directions_N_per_m": 1.9, "outer_atoms_move_out_from_slab_middle_A": [{"Al": 0.01}, {"Al": 0.05}], "moment_within_spheres_of_topmost_atoms_μB": [{"U": 2.2}, {"U": 2.34}], "their_moment_within_spheres_in_the_crystal_μB": [{"U": 2.24}, {"U": 2.24}]}, "structure": {"origin_choice": 2, "cell": {"a": 14.365}, "sites": [["U", "8a", 0.125, 0.125, 0.125], ["V", "16d", 0.5, 0.5, 0.5], ["Al", "16c", 0, 0, 0], ["Al", "48f", 0.4877, 0.125, 0.125], ["Al", "96g", 0.0593, 0.0593, 0.3249]], "relaxed_in": "r²SCAN", "starting_structure": "a calculated one from the Materials Project", "slab": {"atoms": 138, "thickness_A": 15.2, "surface_cell": {"a": 10.16, "b": 14.36, "gamma": 90.0}}}, "ground_state": {"method": "r²SCAN", "program": "dft", "energy_above_hull_meV_per_atom": 0, "magnetic_order": "antiferromagnetic"}, "notes_on_the_results": {"notes": ["Those differ slightly, which adds to the error of any difference between the runs, and can by itself fail a check.", "The cut breaks 38.4 Al–Al (2.67 to 3.06 Å), 11.0 V–Al (2.55 to 2.79 Å) and 4.1 U–Al (3.11 to 3.17 Å) bonds per nm², for the two new faces together.", "Another cut of this face gives 1.38 J/m².", "The remaining notes are on the crystal's structure and ground state.", "The ground state's moments on uranium are the spins alone, without the orbital moments that spin–orbit coupling brings. The real moments on uranium, and their order, may be quite different, and in many such metals they vanish."]}, "run_times": {"this_property": ["The learned potential PET-OMat, first guess at the structure, which DFT may not use (46 atoms): 10 s on 4 vCPUs (AMD EPYC).", "The learned potential PET-OMat, screening and relaxations of candidate slabs, 5 runs: from 8 s (at most 96 atoms) to 3.0 min (at most 200 atoms, 5 faces) on 16 vCPUs, summing to 6.5 min.", "r²SCAN relaxation in a fixed cell, 5 runs (spin-polarised, cell with vacuum): from 3.0 min (92 atoms, 16 k-points, 5 steps) to 19 min (138 atoms, 12 k-points, 7 steps) on 16 vCPUs (Intel Xeon), summing to 48 min.", "r²SCAN single point, 7 runs (spin-polarised): from 1.9 min (92 atoms, 36 k-points, cell with vacuum) to 19 min (138 atoms, 24 k-points, cell with vacuum) on 16 vCPUs, summing to 65 min.", "r²SCAN relaxation in a fixed cell (92 atoms, 16 k-points, spin-polarised, cell with vacuum, 4 steps): 46 min on 16 vCPUs (Intel Xeon).", "r²SCAN single point (92 atoms, 36 k-points, spin-polarised, cell with vacuum): 78 min on 16 vCPUs (Intel Xeon).", "r²SCAN single point (46 atoms, 312 k-points, spin-polarised): 1.9 h on 32 vCPUs (Intel Xeon).", "r²SCAN single point, with its SCF unconverged (46 atoms, 312 k-points, spin-polarised): 96 min on 16 vCPUs (Intel Xeon).", "Together these used 152 vCPU-hours.", "These runs were for 6 cuts of its faces together."]}}